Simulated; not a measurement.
{"series": "Capture at the levels of H_i in fluorite CaF₂", "what_changes": "the charge", "about": "These values are gathered from the members' own records, and the series may have further members that aren't given here. A pair of members is compared in the methods that have both. The methods disagree on it if two put it in opposite orders, each by more than any stated margin, and it's otherwise too close to tell if one is within that margin. Signs are counted likewise. A percentage is null where the mean size is within the margin. Agreement between methods doesn't show that they're right.", "quantities": [{"quantity": "the level above the valence band, in eV", "methods_and_checks": ["DFT, in supercells of 120 to 224 sites, with the screened hybrid HSE06, r²SCAN with 1/ε∞ of exact exchange (DD-r²SCAN), the middle-range hybrid HISS and plain r²SCAN. Each has its own band edges and its own curves, along the line between the two charges' minima. A small v is a vacancy. HSE06's levels passed their lab check, missing 55 measured ones, mostly in Si, Ge and GaN, by 0.13 eV on average (10% of the gap), while HISS's and r²SCAN's failed it. HSE06's differences within a host missed by 0.14 eV, nearly their own mean size, its only three in oxides were about 0.4 eV too shallow, and no gate oxide or silicon nitride was checked."], "members": [{"member": "(+1/0)", "note": "0 is never the stable charge. Its own record has further notes.", "HSE06": 6.38, "DD-r²SCAN": 8.49, "HISS": 7.12, "r²SCAN": 5.04}, {"member": "(0/-1)", "note": "0 is never the stable charge.", "HSE06": 5.69, "DD-r²SCAN": 8.08, "HISS": 6.62, "r²SCAN": 4.67}], "agreement": {"margin": 0.03, "all methods": {"on_each_member's_sign": {"agree": 2, "disagree": 0}, "on_each_pair's_order": {"disagree": 0}}, "DD-r²SCAN against HSE06": {"on_each_member's_sign": {"agree": 2, "disagree": 0}, "on_each_pair's_order": {"disagree": 0}, "mean_difference": 2.25, "mean_absolute_difference_as_percent_of_the_mean_size": 37.3, "mean_absolute_difference_in_changes_between_members_as_percent_of_their_mean_size": 40.6}, "HISS against HSE06": {"on_each_member's_sign": {"agree": 2, "disagree": 0}, "on_each_pair's_order": {"disagree": 0}, "mean_difference": 0.835, "mean_absolute_difference_as_percent_of_the_mean_size": 13.8, "mean_absolute_difference_in_changes_between_members_as_percent_of_their_mean_size": 27.5}, "r²SCAN against HSE06": {"on_each_member's_sign": {"agree": 2, "disagree": 0}, "on_each_pair's_order": {"disagree": 0}, "mean_difference": -1.18, "mean_absolute_difference_as_percent_of_the_mean_size": 19.6, "mean_absolute_difference_in_changes_between_members_as_percent_of_their_mean_size": 46.4}}}, {"quantity": "the mean of the two charges' relaxation energies, in eV", "methods_and_checks": ["DFT, in supercells of 120 to 224 sites, with the screened hybrid HSE06, r²SCAN with 1/ε∞ of exact exchange (DD-r²SCAN), the middle-range hybrid HISS and plain r²SCAN. Each has its own band edges and its own curves, along the line between the two charges' minima. A small v is a vacancy. These missed their lab check: 20 in HSE06, mostly in GaN, were too large by 0.17 eV on average (53% of their mean), as an offset and not a factor, though changes within a host were good to 28%."], "members": [{"member": "(+1/0)", "note": "0 is never the stable charge. Its own record has further notes. HSE06's, DD-r²SCAN's, HISS's and r²SCAN's rest on an extended curve.", "DD-r²SCAN": 7.05, "HISS": 6.81}, {"member": "(0/-1)", "note": "0 is never the stable charge.", "HSE06": 2.13, "DD-r²SCAN": 2.23, "HISS": 2.2, "r²SCAN": 2.05}]}, {"quantity": "the classical barrier to capturing an electron, in eV, where the level is in the gap and the curves give one under 2.5", "methods_and_checks": ["DFT, in supercells of 120 to 224 sites, with the screened hybrid HSE06, r²SCAN with 1/ε∞ of exact exchange (DD-r²SCAN), the middle-range hybrid HISS and plain r²SCAN. Each has its own band edges and its own curves, along the line between the two charges' minima. A small v is a vacancy. These missed their lab check: half of 16 in HSE06 were 0.12 to 2.3 eV where the measured activation energy is under 0.09, so a high one doesn't show that the real capture is slow."], "members": [{"member": "(+1/0)", "note": "0 is never the stable charge. Its own record has further notes. HSE06's, HISS's and r²SCAN's rest on an extended curve."}, {"member": "(0/-1)", "note": "0 is never the stable charge."}]}, {"quantity": "the classical barrier to capturing a hole, in eV, where the level is in the gap and the curves give one under 2.5", "methods_and_checks": ["DFT, in supercells of 120 to 224 sites, with the screened hybrid HSE06, r²SCAN with 1/ε∞ of exact exchange (DD-r²SCAN), the middle-range hybrid HISS and plain r²SCAN. Each has its own band edges and its own curves, along the line between the two charges' minima. A small v is a vacancy. These missed their lab check: half of 16 in HSE06 were 0.12 to 2.3 eV where the measured activation energy is under 0.09, so a high one doesn't show that the real capture is slow."], "members": [{"member": "(+1/0)", "note": "0 is never the stable charge. Its own record has further notes.", "HSE06": 0.04, "r²SCAN": 0.05}, {"member": "(0/-1)", "note": "0 is never the stable charge."}]}]}